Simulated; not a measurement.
{"formula": "ZnFeF5·2H2O", "space_group": "Imma", "property": "electric field gradients and quadrupole couplings", "method": {"name": "r²SCAN+U (U = 2.5 eV on Fe)", "program": "dft", "known_error": "In our tests on 74 crystals, none a known magnet or with a U, 83 quadrupole couplings lay typically 10% from the measured ones, but small ones can be far off, and in four salts with nearly degenerate d orbitals Fe's Mössbauer splittings were mostly 1.6 to 3 times too large."}, "notes": ["The gradients are for atoms at rest. Vzz is the tensor's principal value of largest size. A coupling is the size of eQVzz/h, for the isotope's tabulated quadrupole moment Q (Stone, IAEA, INDC(NDS)-0833, 2021). A site's number counts its element's sites in the structure's order.", "The gradients are those of the magnetic state, whose order, uneven filling of the orbitals or slight distortion can give a site a gradient or an asymmetry that the structure's symmetry forbids. Where it makes a site's atoms differ, the largest is given. An NQR line leaves out the hyperfine field of that order, which would split it.", "Our tests had no ²H. Where water or a CH₃, NH₃ or NH₄ group turns, a measured coupling is an average, and can be far smaller.", "The remaining notes are on the crystal's structure and ground state.", "A measured crystal that otherwise matches it is reported with a distortion to a lower symmetry, which the calculated one lacks.", "In our tests on five chlorides and bromides, the gap in r²SCAN with a U was up to 1.5 eV too narrow. We have tested no fluoride, whose gap may be several eV too narrow.", "r²SCAN+U can choose the wrong magnetic order, or give one to a crystal that really has none."], "caution": "Some of these results are doubtful; see the notes after them.", "values": {"sites": {"Zn": {"Vzz_1e21_V_per_m2": -4.21, "asymmetry": 0.29, "Vzz_axis": "towards a neighbouring O", "isotope": "67Zn", "quadrupole_coupling_size_MHz": 12.4, "highest_NQR_line_MHz": 3.67}, "Fe": {"Vzz_1e21_V_per_m2": 2.57, "asymmetry": 0.19}, "O": {"Vzz_1e21_V_per_m2": -16.6, "asymmetry": 0.53, "isotope": "17O", "quadrupole_coupling_size_MHz": 10.3, "highest_NQR_line_MHz": 2.94}, "H": {"Vzz_1e21_V_per_m2": 3.75, "asymmetry": 0.15, "isotope": "2H", "quadrupole_coupling_size_MHz": 0.259, "highest_NQR_line_MHz": 0.204}, "F1": {"Vzz_1e21_V_per_m2": 10.5, "asymmetry": 0.19}, "F2": {"Vzz_1e21_V_per_m2": 7.59, "asymmetry": 0.83}}}, "structure": {"cell": {"a": 7.489, "b": 10.811, "c": 6.45}, "sites": [["Zn", "4a", 0, 0, 0], ["Fe", "4c", 0.25, 0.25, 0.25], ["O", "8h", 0, 0.0565, 0.7012], ["H", "16j", 0.1044, 0.0836, 0.6239], ["F", "4e", 0, 0.25, 0.3334], ["F", "16j", 0.2058, 0.1233, 0.0451]], "relaxed_in": "r²SCAN+U (U = 2.5 eV on Fe)", "starting_structure": "a measured one from the Crystallography Open Database"}, "ground_state": {"method": "r²SCAN+U", "program": "dft", "energy_above_hull_meV_per_atom": 0, "magnetic_order": "antiferromagnetic"}, "notes_on_the_results": {"notes": ["Where the asymmetry is near 1, Vzz's sign and axis say little.", "The remaining notes are on the crystal's structure and ground state.", "The crystal's relaxation began in space group Imm2 with 26 atoms in the primitive cell, and ended within 0.03 Å of the higher symmetry of space group Imma."]}, "run_times": {"this_property": ["r²SCAN+U single point with electric field gradients (26 atoms, 144 k-points, spin-polarised): 35 s on 16 vCPUs (AMD EPYC)."]}}